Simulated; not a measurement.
{"formula": "C7H10CoN2O11", "space_group": "P-1", "property": "band gap", "method": {"name": "HSE06, without phonons or spin–orbit coupling", "program": "dft", "known_error": "In our tests on 44 magnetic insulators of 3d metals, HSE06 missed the measured gap, mostly an edge of absorption, by 0.7 eV on average, and was usually too wide."}, "notes": ["HSE06's band edges were sought on its k-mesh, at points where the ground state's bands lie at or near their edges, and where its own levels pointed to a narrower gap. So a place that symmetry doesn't fix is usually taken from those bands, and is only rough.", "Coordinates of k are in the reciprocal axes of the conventional cell.", "The remaining notes are on the crystal's structure and ground state.", "r²SCAN+U+rVV10 can choose the wrong magnetic order, or give one to a crystal that really has none."], "caution": "The crystal's structure or ground state is in some doubt; see the notes after the results.", "values": {"band_gap_eV": 2.48, "gap_type": "direct", "valence_top_at": "near k = (0.39, −0.33, 0.19)", "conduction_bottom_at": "near k = (0.39, −0.33, 0.19)", "least_direct_gap_eV": 2.48, "sizes_of_the_largest_moments_within_atomic_spheres_μB": {"Co": 2.65}}, "structure": {"cell": {"a": 6.603, "b": 7.619, "c": 11.274, "alpha": 93.2, "beta": 96.71, "gamma": 93.8}, "sites": [["N", "2i", 0.1322, 0.6916, 0.3446], ["N", "2i", 0.3348, 0.231, 0.5891], ["H", "2i", 0.1121, 0.4153, 0.9524], ["H", "2i", 0.1204, 0.6077, 0.6537], ["H", "2i", 0.1488, 0.5672, 0.8629], ["H", "2i", 0.212, 0.8915, 0.5445], ["H", "2i", 0.2252, 0.8817, 0.8289], ["H", "2i", 0.3307, 0.6423, 0.7346], ["H", "2i", 0.3423, 0.0494, 0.9026], ["H", "2i", 0.3711, 0.3723, 0.3832], ["H", "2i", 0.3602, 0.7768, 0.0991], ["H", "2i", 0.4464, 0.2652, 0.8168], ["Co", "1a", 0, 0, 0], ["Co", "1e", 0.5, 0.5, 0], ["C", "2i", 0.1901, 0.8785, 0.3527], ["C", "2i", 0.1994, 0.9688, 0.2444], ["C", "2i", 0.2269, 0.9632, 0.4652], ["C", "2i", 0.2698, 0.1526, 0.26], ["C", "2i", 0.2883, 0.2577, 0.1525], ["C", "2i", 0.2906, 0.1413, 0.4738], ["C", "2i", 0.3172, 0.2345, 0.3724], ["O", "2i", 0.0534, 0.6287, 0.4287], ["O", "2i", 0.1496, 0.8895, 0.142], ["O", "2i", 0.1503, 0.2325, 0.065], ["O", "2i", 0.1644, 0.6025, 0.2559], ["O", "2i", 0.1925, 0.6817, 0.7202], ["O", "2i", 0.1958, 0.5206, 0.9395], ["O", "2i", 0.2506, 0.9446, 0.9073], ["O", "2i", 0.2976, 0.1506, 0.6781], ["O", "2i", 0.4083, 0.3843, 0.5974], ["O", "2i", 0.4393, 0.3688, 0.1557], ["O", "2i", 0.5016, 0.7435, 0.0992]], "relaxed_in": "r²SCAN+U+rVV10 (U = 2.3 eV on Co)", "starting_structure": "a measured one from the Crystallography Open Database"}, "ground_state": {"method": "r²SCAN+U+rVV10", "program": "dft", "energy_above_hull_meV_per_atom": 335, "band_gap_eV": 1.73, "magnetic_order": "ferromagnetic", "kind_of_order_is_decided_in_this_method": false}, "notes_on_the_results": {"notes": ["Both edges belong to the minority spin.", "The valence bands are as high at the zone-boundary point k = (0, 0.5, −0.5), to within 0.01 eV.", "The remaining notes are on the crystal's structure and ground state.", "Its volume ends 5% smaller than in the measured structure from which it began. The calculation leaves out thermal and zero-point expansion.", "The magnetic order is undecided, since the lowest states are too close to rank with confidence."]}, "run_times": {"this_property": ["HSE06 single point with band energies (62 atoms, 18 k-points, bands at 8 k-points, spin-polarised): 2.2 min on 32 vCPUs (Intel Xeon)."]}}